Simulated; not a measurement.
{"formula": "MgTa2Ir3Sb3", "space_group": "Cc", "property": "point defect", "of": {"defect": "O on Sb's site", "site": ["Sb", "4a", 0.2662, 0.4198, 0.7488]}, "method": {"name": "HSE06 supercell at one k-point, with the atoms held where r²SCAN left them after a search in PBEsol, and corrected for its size", "program": "VASP 6.6.1, with our DFT code for the band gap and the permittivities, and pydefect 0.10.1 for the correction"}, "notes": ["This method has missed carriers that trap themselves on low-spin Co in its oxides, so it may miss one on Ir here, and a level near a band edge may in truth be deeper.", "Only the nearest neighbours are listed, so longer bonds may be left out."], "caution": "Some of these results are doubtful; see the notes after them.", "structure": {"cell": {"a": 7.608, "b": 13.17, "c": 7.614, "beta": 109.51}, "sites": [["Mg", "4a", 0, 0.0856, 0], ["Ta", "4a", 0.0027, 0.2517, 0.5052], ["Ta", "4a", 0.0048, 0.4168, 0.0051], ["Ir", "4a", 0.3644, 0.4065, 0.1145], ["Ir", "4a", 0.3721, 0.2402, 0.6373], ["Ir", "4a", 0.3969, 0.0833, 0.1368], ["Sb", "4a", 0.2417, 0.0774, 0.7565], ["Sb", "4a", 0.2508, 0.2468, 0.2578], ["Sb", "4a", 0.2662, 0.4198, 0.7488]], "relaxed_in": "r²SCAN", "starting_structure": "a calculated one from the Open Quantum Materials Database"}, "values": {"host_band_gap_eV": 1.52, "stable_charges": [0, -1, -3], "further_charges_may_be_stable": true, "transition_levels": [{"charges": "0/-1", "above_valence_band_eV": null, "below_conduction_band_eV": null}, {"charges": "-1/-3", "above_valence_band_eV": 0.7, "below_conduction_band_eV": 0.82}]}, "ground_state": {"method": "r²SCAN", "program": "our DFT code", "energy_above_hull_meV_per_atom": 0, "magnetic_order": "none"}, "notes_on_the_results": {"notes": ["Charges from +1 to −3 were calculated, in a supercell of 54 atoms whose images lie 9.8 Å apart. There, at one mean-value k-point, away from Γ, VASP relaxed 23 defect structures with PBEsol, and then, with r²SCAN, the best at each charge that the defect held. A relaxation stops, often at its first step in the second functional, once it is predicted to gain under 4 meV more in the first or 8 meV in the second, and that gain is counted. One that runs out of steps may have up to 50 meV left. The size correction (after Kumagai and Oba) uses a static permittivity of 22 to 23 by axis. Of three sites it is on the one that is lowest at a charge of +1, by 0.31 and 0.33 eV in PBEsol. Its other charges were started only there, and on another site its levels may differ.", "VASP then ran HSE06 on four of the defect's structures and on the perfect cell, with the atoms held. Those are the states that were stable in r²SCAN or might become so, and the hybrid hasn't tested any other charge. The valence-band top is the perfect cell's highest level, moved by r²SCAN's step from its k-point to the true top, and the gap of 1.5 eV is HSE06's by our DFT code. These values leave out spin–orbit coupling, which narrows the ground state's gap by 0.10 eV.", "A carrier is widely spread in the hybrid. In so small a cell its exchange with itself and the size correction then make its level too deep, so that isn't settled. In our tests such acceptors came out 0.15 to 0.35 eV deeper than measured.", "As the Fermi level rises through the gap, the defect's charge goes from 0 to −1, then −3. (0/−1) isn't settled, and came out 0.38 eV above the valence-band top and 1.14 eV below the conduction-band bottom. (−1/−3) lies 0.70 eV above the valence-band top and 0.82 eV below the conduction-band bottom. It takes more than one electron at once (negative U), and there the charge −2 lies 0.19 eV higher. No positive state was found to be stable in the gap.", "Counting from the valence-band top, the study from r²SCAN's energies, in the same gap, has (0/−1) at 0.18 eV; (−1/−3) at 0.71 eV.", "At a charge of 0, with one unpaired electron and 43% of the atoms' spin on three Ta and one Ir, it has 2 Ta at 1.94 to 3.07 Å, 2 Ir at 2.26 to 2.42 Å and 1 Mg at 2.40 Å, where Sb had 4 Ir at 2.64 to 2.72 Å, 2 Mg at 3.00 to 3.05 Å and 3 Ta at 3.09 to 3.14 Å (of which 1 Mg is now 3.54 Å away, 1 Ta is now 4.39 Å away and 2 Ir are now 3.41 to 3.87 Å away), and lies 1.3 Å off the site. At a charge of −1, it has 2 Ta at 1.95 to 3.06 Å, 1 Mg at 2.13 Å and 2 Ir at 2.28 to 2.44 Å, where Sb had 4 Ir at 2.64 to 2.72 Å, 2 Mg at 3.00 to 3.05 Å and 3 Ta at 3.09 to 3.14 Å (of which 1 Mg is now 3.55 Å away, 1 Ta is now 4.42 Å away and 2 Ir are now 3.44 to 3.85 Å away), and lies 1.4 Å off the site, and one Mg atom has moved 0.8 Å towards the defect's site. At a charge of −3, it has 2 Mg at 1.87 Å and 2 Ir at 2.19 to 2.43 Å, where Sb had 4 Ir at 2.64 to 2.72 Å, 2 Mg at 3.00 to 3.05 Å and 3 Ta at 3.09 to 3.14 Å (of which 3 Ta are now 3.36 to 4.76 Å away and 2 Ir are now 3.92 to 3.96 Å away), and lies 1.7 Å off the site, and one Mg atom has moved 2.8 Å towards the defect's site.", "At a charge of 0 a carrier has a wide orbital, which in so small a cell gains up to 0.12 eV too much by exchange with itself, so it may be bound that much less.", "The study in r²SCAN has this doubt. By a count of its electrons it could be a donor, but no run at a positive charge gave a state that is counted. r²SCAN's valence band lies above HSE06's, and may cover a donor level. So any level near that band may be wrong, and a positive charge may be stable.", "The remaining notes are on the crystal's structure and ground state.", "Without spin–orbit coupling, a narrow gap in r²SCAN of a compound of Sb, Te, Hg or Tl can be too wide as well as too narrow."], "on_the_method": {"known_error": "Twenty donors' levels were 0.13 eV from measured ones on average, but the eight deeper than 0.1 eV were 0.3 off and the worst 1.2."}}, "run_times": {"this_property": ["Our DFT code, r²SCAN single point (18 atoms, 3×3×3 k-mesh): 22 s on 4 vCPUs (Intel Xeon).", "Our DFT code, HSE06 single point with band energies (18 atoms, 36 k-points, bands at 2 k-points): 4.2 min on 16 vCPUs (Intel Xeon).", "Our DFT code, r²SCAN single point with band energies (18 atoms, 63 k-points, bands at 4 k-points): 38 s on 4 vCPUs (Intel Xeon).", "Our DFT code, r²SCAN DFPT Γ-point phonons, permittivity and Born charges with their ground state (18 atoms, 4×4×4 k-mesh, further k-points of its own for the field's response): 5.5 min on 16 vCPUs (Intel Xeon).", "pydefect, finite-size charge corrections, 28 runs: 2 to 3 s each on 4 vCPUs, summing to 64 s.", "Its runs, timed or not, include those on the perfect crystal, and the semilocal search for the defect's structures."]}}